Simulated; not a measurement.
{"formula": "Ag2Sn2Bi", "space_group": "P4/mbm", "property": "Mössbauer parameters", "of": {"nucleus": "119Sn"}, "method": {"name": "r²SCAN", "program": "dft", "known_error": "In our tests its isomer shifts missed 27 measured ones by 0.12 mm/s on average, and its splittings were typically a quarter off, and too large for tin(II)."}, "notes": ["The parameters are for atoms at rest. Velocities are for the γ ray of 23.87 keV. The splitting has the sign of eQVzz, for the excited level's tabulated quadrupole moment Q of −132 mb (Stone, IAEA, INDC(NDS)-0833, 2021).", "The isomer shift is against CaSnO₃ or SnO₂, from the density at the nucleus by a straight line that is fitted to the measured shifts of 27 sites. How well it ranks similar crystals hasn't been tested.", "Spin–orbit coupling is left out, which can move the gradients at and beside Sn and Bi. In our tests it moved some heavy elements' by next to nothing, and Bi's in Bi₂Se₃ by over half.", "The remaining notes are on the crystal's structure and ground state.", "r²SCAN puts grey tin, the reference for Sn, about 0.1 eV per atom too far below white tin, the metal (against the real difference in Mehl et al., arXiv:2010.07168). So a metal's formation energy can be about 0.1 eV too high for each Sn atom, as our fit to measured intermetallics also finds, with a wide scatter. That changes its energy above the hull only where elemental Sn is a competing phase."], "structure": {"cell": {"a": 8.278, "c": 3.503}, "sites": [["Ag", "4g", 0.1253, 0.6253, 0], ["Sn", "4h", 0.332, 0.832, 0.5], ["Bi", "2a", 0, 0, 0]], "relaxed_in": "r²SCAN", "starting_structure": "a calculated one from the Alexandria database"}, "values": {"sites": {"Sn": {"isomer_shift_mm_per_s": 2.86, "quadrupole_splitting_mm_per_s": 0.68, "Vzz_1e21_V_per_m2": -7.99, "asymmetry": 0.42, "Vzz_axis": "at right angles to c"}}}, "ground_state": {"method": "r²SCAN", "program": "dft", "energy_above_hull_meV_per_atom": 199, "magnetic_order": "none"}, "notes_on_the_results": {"notes": ["By Löwdin's projections, Sn's valence shell holds 1.80 s and 2.59 p electrons, of which the p orbital along the axis of Vzz holds 0.98 electrons, and the two across it 0.80 each on average. These counts move charge from anions to cations, so they compare only between sites with like neighbours, and to about 0.03 electron. In our tests an imbalance of under 0.2 electron followed the gradient poorly. In a few test crystals an s electron was worth about +3.6 mm/s of shift, and a p electron −0.4."]}, "run_times": {"this_property": ["r²SCAN single point with electric field gradients, 2 runs (10 atoms): 17 s (792 k-points) and 28 s (1,568 k-points) on 16 vCPUs (Intel Xeon).", "r²SCAN single point (10 atoms, 350 k-points): 65 s on 4 vCPUs (Intel Xeon).", "Together these used 16 vCPU-minutes."]}}